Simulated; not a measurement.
{"formula": "Y6GaAs2Se3", "space_group": "C2/m", "property": "orbital make-up of the electronic states", "method": {"name": "r²SCAN, with Löwdin's projections of the states", "program": "our DFT code", "known_error": "In our tests on 61 crystals, our DFT code and VASP agreed within 0.05 eV on a centre and 1 point on a share nine times in ten, but another choice of orbitals often changes a share by 10 to 60% of itself, and typically moves a centre by 0.1 eV, or by 0.3 for an early metal's d and 0.7 for a metal's p."}, "notes": ["Our DFT code projects the states on free atoms' orbitals, made orthogonal by Löwdin's method, and our own script averages over energy, so counts and shares are approximate.", "A shell's centre is the mean energy of the middle 80% of its filled states, over all its element's atoms, and its marks are the means around their 10% and 90% points. Its count includes its share of the bonds, so a formally empty shell has one too.", "Energies are from the Fermi level, and states are counted down to −17 eV. A shell may have gaps between its marks, so its centre is a mean and needn't be a level. Weight in a distant band can pull a mark far out, and the centre too.", "Densities of states are of both spins, and are converged to about 5%, except beside narrow peaks and in dips. Those at the Fermi level are averaged over about 0.1 eV, so beside a steep edge they take in its tail.", "The rest of the states lies in shells that aren't named, such as most elements' outer s, or in no orbital, as between the atoms. Most metals' empty p shells aren't projected on, so their neighbours' counts and shares take in part of that weight.", "The d shell of Y is wide enough to take in part of the neighbours' states, so its weight in the filled states and at the Fermi level can be too high.", "These states are calculated without spin–orbit coupling, which would split Se 4p."], "values": {"filled_shells": {"Y 4d": {"electrons_per_atom": 2.0, "centre_eV": null, "lower_mark_eV": null, "upper_mark_eV": -0.6}, "Ga 4s": {"electrons_per_atom": 1.2, "centre_eV": -6.07, "lower_mark_eV": -6.7, "upper_mark_eV": -4.5}, "Ga 4p": {"electrons_per_atom": 2.5, "centre_eV": -1.17, "lower_mark_eV": -3.5, "upper_mark_eV": -0.5}, "As 4s": {"electrons_per_atom": 1.5, "centre_eV": -11.3, "lower_mark_eV": -11.5, "upper_mark_eV": -10.9}, "As 4p": {"electrons_per_atom": 4.0, "centre_eV": -3.16, "lower_mark_eV": -4.4, "upper_mark_eV": -2.4}, "Se 4p": {"electrons_per_atom": 4.7, "centre_eV": -4.65, "lower_mark_eV": -5.6, "upper_mark_eV": -3.5}}, "states_at_the_fermi_level_per_eV_per_atom": 0.26, "mean_states_per_eV_per_atom_in_ranges_from_the_fermi_level": {"−1.5 to 0 eV": 0.36, "−0.3 to 0 eV": 0.22, "0 to 0.3 eV": 0.3, "0 to 1.5 eV": 0.43}, "shares_at_the_fermi_level_percent": {"Y 4d": 76, "Ga 4p": 11, "Se 4p": 5, "As 4p": 4, "the rest": 4}, "states_at_the_fermi_level_per_eV_per_atom_of_its_element": {"Y 4d": 0.4, "Ga 4s": 0.002, "Ga 4p": 0.36, "As 4s": 0.002, "As 4p": 0.058, "Se 4p": 0.051}}, "structure": {"cell": {"a": 18.013, "b": 4.067, "c": 8.312, "beta": 103.58}, "sites": [["Y", "4i", 0.1621, 0, 0.088], ["Y", "4i", 0.1697, 0, 0.576], ["Y", "4i", 0.4984, 0, 0.7554], ["Ga", "2a", 0, 0, 0], ["As", "4i", 0.3326, 0, 0.6648], ["Se", "2c", 0, 0, 0.5], ["Se", "4i", 0.3309, 0, 0.1682]], "relaxed_in": "r²SCAN", "starting_structure": "a calculated one from the Alexandria database"}, "ground_state": {"method": "r²SCAN", "program": "our DFT code", "energy_above_hull_meV_per_atom": 16, "magnetic_order": "none"}, "notes_on_the_results": {"notes": ["Part of Y 4d lies far down, among the s bands, which pull its lower mark down to −9.1 eV, and can pull its centre too, which comes out at −3.20 eV, so neither is given as a value.", "Within 1.5 eV of the Fermi level the density of states, per eV and atom and averaged over about 0.1 eV, is highest (0.72) at −0.95 eV. It stays above half of that from −1.23 to −0.73 eV. Within 1.5 eV of the Fermi level it is lowest (0.19) at the lower end of that range."]}, "run_times": {"this_property": ["Our DFT code, r²SCAN single point with density of states (12 atoms, 405 k-points, 2,312-point k-mesh for the density of states): 1.7 min on 16 vCPUs (AMD EPYC)."]}}